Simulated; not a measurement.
{"formula": "InAl4Sb5", "space_group": "Imm2", "property": "phonon spectrum", "method": {"name": "harmonic phonons by finite displacements in r²SCAN+rVV10", "program": "The DFT code for the forces and phonopy 4.13 for the dynamical matrices, with our own scripts for the force constants, their interpolation and the sums", "known_error": "In our tests of r²SCAN on insulators without moments, the highest optical frequency at Γ, without any longitudinal shift, was typically 1.3% from the measured one (91 crystals) and the entropy at 298 K 1.2% (62), with nine in ten within about 6 and 4%, but one soft polar mode was 30% too low. Those tests had phonopy's usual interpolation, and not this one, which hasn't been tested against measurement. It's least sure for the softest sound waves, which it can make too stiff or too soft, and so for the displacements, above all in layers, chains or molecules."}, "notes": ["The force constants are from frozen waves at 5 distinct wavevectors, on a superlattice that is at least 8 Å across.", "The LO–TO splitting is from Born charges and ε∞ found by perturbation theory with r²SCAN.", "The optical frequencies at Γ are without the shift of the longitudinal modes.", "On a superlattice under 10 Å across the displacements may be off by 5% or more, since it has few of the long waves on which they rest.", "The sums over the modes are given whether or not the crystal survives to each temperature, and leave out anharmonicity and thermal expansion.", "An instability between the calculated wavevectors could be missed, as could a weak one to a uniform strain.", "The Debye temperature is that of a Debye spectrum with the same mean frequency, and can lie far from the usual one, which rests on the sound waves.", "Wavevectors q are in the reciprocal axes of the conventional cell. After ≡ comes the shortest equivalent one.", "The values leave out spin–orbit coupling.", "The remaining notes are on the crystal's structure and ground state.", "The gap in r²SCAN+rVV10 is typically 20 to 30% too narrow, by our tests.", "With spin–orbit coupling a gap in r²SCAN+rVV10 is usually too narrow, so it needn't be nearer the real one than the gap without."], "structure": {"cell": {"a": 4.401, "b": 22.021, "c": 6.23}, "sites": [["In", "2a", 0, 0, 0], ["Al", "4d", 0, 0.2021, 0.0005], ["Al", "4d", 0, 0.3975, 0.9989], ["Sb", "2b", 0, 0.5, 0.2244], ["Sb", "4d", 0, 0.1053, 0.2564], ["Sb", "4d", 0, 0.3, 0.2548]], "relaxed_in": "r²SCAN+rVV10", "starting_structure": "a calculated one, made by putting other elements into a structure from the Materials Project or the Crystallography Open Database and relaxing it with the learned potential PET-OMat"}, "values": {"has_imaginary_modes": false, "highest_frequency_cm-1": 335, "optical_frequencies_at_gamma_cm-1": [44, 54, 63, 69, 70, 70, 84, 91, 111, 113, 144, 147, 176, 179, 179, 288, 289, 295, 298, 304, 304, 311, 312, 314, 315, 317, 325], "highest_longitudinal_frequency_at_gamma_cm-1": 330, "frequencies_at_zone_boundary_cm-1": {"q = (0, 0, 1) ≡ (0, 1, 0)": [28, 31, 40, 42, 53, 56, 66, 68, 69, 69, 91, 94, 132, 138, 154, 175, 179, 180, 288, 289, 295, 295, 305, 305, 310, 310, 311, 325, 325, 335], "q = (0, 1/2, 1/2)": [37, 45, 51, 52, 54, 58, 59, 61, 63, 65, 105, 110, 129, 135, 150, 176, 179, 182, 295, 296, 298, 299, 301, 305, 308, 310, 315, 322, 329, 330], "q = (1/2, 0, 1/2)": [44, 45, 53, 65, 70, 74, 82, 86, 91, 93, 135, 136, 140, 144, 149, 171, 174, 185, 287, 291, 295, 298, 300, 301, 302, 303, 306, 307, 312, 319], "q = (1/2, 1/2, 0)": [50, 52, 59, 68, 71, 72, 76, 77, 87, 87, 125, 126, 140, 142, 154, 173, 176, 185, 286, 288, 289, 290, 295, 298, 299, 304, 309, 314, 328, 333]}, "dispersion_cm-1": {"(ζ, 0, 0)": {"ζ = 0": [0, 0, 0, 44, 54, 63, 69, 70, 70, 84, 91, 111, 113, 143, 147, 176, 179, 181, 288, 289, 295, 298, 304, 304, 312, 314, 315, 317, 325, 326], "ζ = 1/2*": [50, 51, 58, 66, 72, 75, 75, 78, 85, 88, 125, 128, 133, 150, 150, 173, 176, 185, 286, 288, 289, 291, 296, 298, 298, 305, 310, 312, 330, 331], "ζ = 1": [28, 31, 40, 42, 53, 56, 66, 68, 69, 69, 91, 94, 132, 138, 154, 175, 179, 180, 288, 289, 295, 295, 305, 305, 310, 310, 311, 325, 325, 335]}, "(0, ζ, 0)": {"ζ = 0": [0, 0, 0, 44, 54, 63, 69, 70, 70, 84, 91, 111, 113, 143, 147, 177, 179, 179, 288, 289, 295, 298, 304, 304, 311, 314, 315, 317, 325, 328], "ζ = 1/2*": [16, 22, 34, 40, 53, 58, 64, 67, 70, 86, 92, 95, 126, 141, 151, 176, 179, 180, 288, 289, 295, 297, 304, 305, 311, 311, 312, 320, 327, 331], "ζ = 1": [28, 31, 40, 42, 53, 56, 66, 68, 69, 69, 91, 94, 132, 138, 154, 175, 179, 180, 288, 289, 295, 295, 305, 305, 310, 310, 311, 325, 325, 335]}, "(0, 0, ζ)": {"ζ = 0": [0, 0, 0, 44, 54, 63, 69, 70, 70, 84, 91, 111, 113, 144, 147, 176, 179, 182, 288, 289, 295, 298, 304, 305, 311, 312, 314, 316, 325, 330], "ζ = 1/2*": [37, 47, 48, 51, 54, 58, 58, 59, 66, 67, 105, 116, 117, 145, 145, 176, 179, 182, 296, 296, 298, 299, 301, 305, 307, 311, 314, 323, 325, 331], "ζ = 1": [28, 31, 40, 42, 53, 56, 66, 68, 69, 69, 91, 94, 132, 138, 154, 175, 179, 180, 288, 289, 295, 295, 305, 305, 310, 310, 311, 325, 325, 335]}}, "density_of_states": {"bin_width_cm-1": 20, "percent_of_modes": [0, 2, 12, 13, 8, 2, 8, 5, 7, 3, 0, 0, 0, 0, 15, 20, 5]}, "mean_frequency_cm-1": 183, "mean_frequency_by_element_cm-1": {"In": 119, "Al": 276, "Sb": 121}, "debye_temperature_of_the_mean_frequency_K": 351, "widest_gap_cm-1": 101, "branch_groups": [{"branches": 15, "range_cm-1": [0, 154], "kinetic_energy_percent": {"Sb": 80, "Al": 10, "In": 10}}, {"branches": 3, "range_cm-1": [171, 185], "kinetic_energy_percent": {"Sb": 50, "In": 49}}, {"branches": 12, "range_cm-1": [286, 335], "kinetic_energy_percent": {"Al": 87, "Sb": 13}}], "zero_point_energy_meV_per_atom": 34.0, "vibrational_free_energy_meV_per_atom": {"50 K": 33, "100 K": 28, "200 K": 8, "298 K": -23, "600 K": -160, "1000 K": -401}, "vibrational_entropy_J_per_K_mol_atoms": {"50 K": 5.3, "100 K": 13.2, "200 K": 25.8, "298 K": 34.6, "600 K": 51.3, "1000 K": 63.8}, "isochoric_heat_capacity_J_per_K_mol_atoms": {"50 K": 8.3, "100 K": 14.8, "200 K": 21.0, "298 K": 23.0, "600 K": 24.4, "1000 K": 24.8}, "isochoric_specific_heat_at_298_K_J_per_g_K": 0.276, "mean_on_site_force_constant_N_per_m": {"In": 122, "Al": 131, "Sb": 144}, "rms_displacement_along_one_axis_at_298_K_Å": {"In": 0.117, "Al": 0.108, "Sb": 0.103}, "rms_displacement_along_one_axis_at_0_K_Å": {"In": 0.043, "Al": 0.055, "Sb": 0.04}, "rms_displacement_by_axis_at_298_K_Å": {"In": {"a": 0.121, "b": 0.114, "c": 0.118}, "Al": {"a": 0.109, "b": 0.106, "c": 0.109}, "Sb": {"a": 0.104, "b": 0.1, "c": 0.104}}}, "ground_state": {"method": "r²SCAN+rVV10", "program": "dft", "energy_above_hull_meV_per_atom": 3, "magnetic_order": "none"}, "notes_on_the_results": {"notes": ["For the interpolation, each force constant, apart from the dipoles' part, which is summed by Ewald's method, is shared among its pair's periodic images, with weights that fall as the seventh power of their distance, and the shares are then adjusted to meet Born and Huang's conditions of rotational invariance and zero stress. That leaves the modes at the superlattice's own wavevectors as they were calculated.", "The zone's boundary is listed only where a wave doubles the cell. The softest mode there has 60% of its kinetic energy on Sb and 34% on In, and moves the atoms mostly along a.", "The dispersion's lines are in the reciprocal axes of the conventional cell, and run from Γ up to the wave that doubles the primitive cell. A point with * is interpolated, which is least sure for the lowest branches, and can make a real mode imaginary, or an imaginary one real. At ζ = 0 the longitudinal modes have their shift for that direction. On a superlattice under 10 Å across, a low mode with * can be off by half or more, as one was in our test of HfVGe."]}, "run_times": {"this_property": ["r²SCAN+rVV10 single point (10 atoms, 120 k-points): 28 s on 4 vCPUs (AMD EPYC).", "r²SCAN+rVV10 single point, 81 runs: from 8 s (10 atoms, 120 k-points) to 35 s (20 atoms, 60 k-points) on 16 vCPUs (AMD EPYC), summing to 30 min.", "r²SCAN DFPT permittivity and Born charges with their ground state (10 atoms, 80 k-points, 280-point k-mesh for the density and further k-points of its own for the field's response): 1.8 min on 16 vCPUs (AMD EPYC).", "phonopy, phonon spectrum and thermal properties from given force constants (10 atoms): 3 s on 4 vCPUs (AMD EPYC).", "phonopy, phonon spectrum and thermal properties from given force constants (10 atoms): 18 s on 1 vCPU (Intel Xeon).", "phonopy, phonon density of states from given force constants (10 atoms): 7 s on 1 vCPU (Intel Xeon).", "phonopy, phonon dispersion from given force constants (10 atoms): 1 s on 1 vCPU (Intel Xeon).", "Together these used 8.5 vCPU-hours."]}}